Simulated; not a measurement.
{"formula": "CsLiHgTe2", "space_group": "I-4m2", "property": "point defect", "of": {"defect": "Ba on Cs's site"}, "method": {"name": "HSE06 supercell at one k-point, with the atoms held where r²SCAN+rVV10 left them after a search in PBEsol, and corrected for its size", "program": "VASP 6.6.1, with our DFT code for the band gap and the permittivities, and pydefect 0.10.1 for the correction"}, "notes": ["Charges from +1 to −1 were calculated, in a supercell of 50 atoms whose images lie 10.7 Å apart. There, at one mean-value k-point, away from Γ, VASP relaxed eleven defect structures with PBEsol, and then, with r²SCAN+rVV10, the best at each charge that the defect held. A relaxation stops, often at its first step in the second functional, once it is predicted to gain under 4 meV more in the first or 8 meV in the second, and that gain is counted. One that runs out of steps may have up to 50 meV left. The size correction (after Kumagai and Oba) uses a static permittivity of 10.1 to 13.8 by axis.", "Only the nearest neighbours are listed, so longer bonds may be left out.", "A shallow level's depth isn't the hybrid's own, since the model takes its mass and permittivity from the study in r²SCAN.", "The remaining notes are on the crystal's structure and ground state.", "Without spin–orbit coupling, a narrow gap in r²SCAN+rVV10 of a compound of Sb, Te, Hg or Tl can be too wide as well as too narrow.", "With spin–orbit coupling a gap in r²SCAN+rVV10 is usually too narrow, so it needn't be nearer the real one than the gap without."], "caution": "The crystal's structure or ground state is in some doubt; see the notes after the results.", "values": {"host_band_gap_eV": 1.5, "stable_charges": [1, 0], "transition_levels": [{"charges": "+1/0", "above_valence_band_eV": 1.49, "below_conduction_band_eV": 0.01, "kind": "shallow donor"}]}, "structure": {"cell": {"a": 4.621, "c": 15.528}, "sites": [["Cs", "2a", 0, 0, 0], ["Li", "2c", 0, 0.5, 0.25], ["Hg", "2d", 0, 0.5, 0.75], ["Te", "4e", 0, 0, 0.3593]], "relaxed_in": "r²SCAN+rVV10", "starting_structure": "a guess, made by putting other elements into another crystal's structure, and relaxing or resizing it with learned potentials"}, "ground_state": {"method": "r²SCAN+rVV10", "program": "our DFT code", "energy_above_hull_meV_per_atom": 0, "magnetic_order": "none"}, "notes_on_the_results": {"notes": ["VASP then ran HSE06 on four of the defect's structures and on the perfect cell, with the atoms held. Those are the states that were stable in r²SCAN or might become so, and the hybrid hasn't tested any other charge. The valence-band top is the perfect cell's highest level, moved by r²SCAN's step from its k-point to the true top, and the gap of 1.5 eV is HSE06's by our DFT code. These values leave out spin–orbit coupling, which narrows the ground state's gap by 0.22 eV.", "As the Fermi level rises through the gap, the defect's charge goes from +1 to 0. (+1/0) is shallow: no deeper state of its electron was found, and a hydrogen-like model with a calculated band mass of 0.17 free-electron masses binds it by roughly 0.015 eV. No negative state was found to be stable in the gap (though the crossing (+1/−1) lies only 0.11 eV inside the conduction band).", "Counting from the valence-band top, the study from r²SCAN+rVV10's energies, in the same gap, has (+1/0) shallow, about 0.015 eV from the conduction-band bottom by a hydrogen-like model.", "At a charge of +1, it has 8 Te at 3.73 to 3.90 Å, 4 Li at 4.44 to 4.61 Å, 4 Hg at 4.46 to 4.59 Å and 4 Cs at 4.71 Å, where Cs had 8 Te at 3.93 Å, 4 Li at 4.52 Å, 4 Hg at 4.52 Å and 4 Cs at 4.62 Å.", "The remaining notes are on the crystal's structure and ground state.", "Learned potentials relaxed some other structures of this formula and put them higher, and DFT didn't calculate them, so one may still be lower."], "on_the_method": {"known_error": "Twenty donors' levels were 0.13 eV from measured ones on average, but the eight deeper than 0.1 eV were 0.3 off and the worst 1.2."}}, "run_times": {"this_property": ["Our DFT code, r²SCAN single point, 2 runs (5 atoms): 5 s (75 k-points) and 7 s (243 k-points) on 4 vCPUs (Intel Xeon).", "Our DFT code, r²SCAN single point with band energies, 3 runs (5 atoms): from 9 s (75 k-points, bands at 3 k-points) to 16 s (75 k-points, bands at 54 k-points) on 4 vCPUs (Intel Xeon), summing to 36 s.", "Our DFT code, HSE06 single point (5 atoms, 147 k-points): 51 s on 16 vCPUs (Intel Xeon).", "Our DFT code, r²SCAN DFPT Γ-point phonons, permittivity and Born charges with their ground state (5 atoms, 147 k-points, 588-point k-mesh for the density and further k-points of its own for the field's response): 61 s on 16 vCPUs (Intel Xeon).", "pydefect, finite-size charge corrections, 19 runs: 2 to 4 s each on 4 vCPUs (AMD EPYC), summing to 54 s.", "Its runs, timed or not, include those on the perfect crystal, and the semilocal search for the defect's structures."]}}